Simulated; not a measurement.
{"material": "amorphous SiO₂/largely crystalline HfO₂ with an oxide layer of 50% Ba and 50% Sc", "family": "dipole layers between amorphous silica and largely crystalline hafnia", "design": {"dopant": "Sc", "codopant": "Ba", "share": 50}, "added_cations_1e14_per_cm2": {"Ba": 3.63, "Sc": 3.63}, "method": "Learned potentials made this structure. NEP89 quenched the two films, and PET-MAD relaxed them, and then, with every mass set to 25 u, melted the middle of the stack at 5000 K, held it at 3200 K for 4.5 ps, cooled it to 1400 K in 9 ps and then to 100 K, and relaxed it. r²SCAN at 500 eV (PAW, Γ point, dipole correction) then relaxed it for up to 12 steps, towards 0.12 eV/Å. Atoms tagged 0 stayed where the potentials put them, and those tagged 2 moved as one body. The undoped stacks' and crystalline oxides' values were calculated beforehand in the DFT code, with the same PAW files. A threshold shift is the vacuum step of a blank, which is the same stack with a layer of HfO₂, less this stack's.", "check_against_measurements": "This method missed its check: for six elements, differences between mean shifts were 0.32 V off, where 0.25 was allowed and predicting no change gives 0.44. That supports a large change's direction, and not its size. The other quantities are unchecked. No measured shift was compared for Ba. Measured with Sc alone, in other stacks: −0.05 V for a whole film of its oxide, with fixed charge taken out (Adachi et al., ECS Transactions 11(4), 157, 2007).", "limits": "There is no silicon channel, gate metal or fixed charge, and the layer was put at the interface by hand. The potentials have no explicit long-range electrostatics. PET-MAD's energies favour large dipoles more than r²SCAN's do, so it probably exaggerates differences between layers. The slab's free faces can set its gap. The melt's height is fixed by an assumed volume for each oxide, which the added thickness mostly repeats.", "note": "This is one small glass. Its step scatters from glass to glass by 0.6 to 1.2 V, depending on the layer, so only the mean of many is a prediction. A state's shares are as the DFT code divides it among the atoms, and another division would give other shares.", "zero_of_the_shifts": "The blank only adds HfO₂ to HfO₂, which should shift nothing, yet its vacuum step lies 0.26 ± 0.05 V from that of the stack with no layer, for an unknown cause. So the zero of these shifts is unsure by about that much, and those from the blank were mostly more negative than the measured ones.", "threshold_shift_of_all_cells_V": {"mean": -0.88, "standard_error": 0.081, "cells": 128, "mean_from_the_stack_with_no_layer": -0.615}, "r2SCAN": {"vacuum_step_hafnia_less_silica_eV": -0.135, "slab_gap_eV": 4.255, "highest_filled_state_shares": {"Si": 0.0, "O": 0.95, "Hf": 0.05, "Sc": 0.0, "Ba": 0.0}, "lowest_empty_state_shares": {"Si": 0.16, "O": 0.59, "Hf": 0.03, "Sc": 0.14, "Ba": 0.08}, "threshold_shift_V": -1.84, "largest_force_left_eV_per_angstrom": 0.108, "dopants": {"Ba": {"effective_coordination_number": 5.39, "oxygen_bond_angstrom": 2.701, "share_of_its_oxygens_on_Si": 0.57, "share_of_its_oxygens_on_Hf": 0.43}, "Sc": {"effective_coordination_number": 4.29, "oxygen_bond_angstrom": 2.061, "share_of_its_oxygens_on_Si": 0.46, "share_of_its_oxygens_on_Hf": 0.38}}, "Si_O_Si_bridges": 43, "oxygens_on_one_Si": 10, "O_O_bonds": 0}, "structure_from_the_learned_potentials": {"cell_angstrom": [10.5, 10.5, 29.0], "elements": "Si Si O O O Si O Si Si O O Si O O Si O O O O O O Si O O Si Si Si Si O O O Si O O O O Si O Si O O O O O Si O O O Si O O Si O Si O O Si O O O Si O Si O O O O O Si O Si O O O O Hf O Hf O Hf O O Hf O Hf Hf O O Hf O O O Hf O Hf O Hf O O O Hf O Hf O Hf Hf O Hf O O O O O O O O O O O O Hf O O O O Hf Hf O O Hf O O O Hf Hf Hf O Hf O O Hf O O O Sc O Ba O O O O Sc O Sc Ba O Ba O O O Sc Ba", "tags": "011011000100011110110110101111011001110111111100100100111010000011000100212111112222122221121212211111221112212111212121221212121222212221112211111111111111111111", "positions_angstrom": [[5.265, 9.789, 6.128], [7.576, 5.749, 9.194], [2.683, 6.938, 11.854], [4.364, 3.748, 6.532], [8.625, 5.245, 10.304], [1.389, 6.066, 12.353], [2.082, 4.79, 7.183], [4.171, 7.804, 8.141], [0.012, 1.104, 6.855], [3.417, 9.487, 11.746], [4.382, 6.175, 7.86], [0.307, 8.926, 5.863], [2.952, 1.602, 7.338], [8.953, 1.567, 14.469], [8.777, 8.924, 11.192], [6.198, 1.554, 12.395], [6.528, 5.629, 12.735], [5.263, 8.869, 7.505], [10.134, 3.176, 11.048], [7.952, 10.338, 11.156], [6.665, 4.502, 8.653], [3.782, 7.962, 11.316], [1.817, 2.924, 9.09], [0.81, 10.486, 5.966], [8.054, 2.687, 15.241], [8.231, 9.89, 6.1], [0.159, 8.649, 13.581], [6.566, 6.896, 11.735], [3.628, 1.613, 11.755], [1.493, 9.515, 13.881], [0.596, 0.721, 8.353], [6.767, 0.904, 10.983], [10.062, 9.24, 12.131], [3.448, 6.298, 5.492], [4.139, 8.991, 5.202], [7.832, 7.886, 12.035], [3.864, 0.272, 10.878], [7.266, 2.144, 10.062], [2.056, 1.378, 8.671], [9.607, 8.772, 14.795], [9.183, 8.351, 9.727], [0.261, 7.374, 18.165], [6.558, 6.634, 10.126], [5.418, 0.159, 10.402], [10.103, 4.554, 10.289], [7.803, 4.085, 14.357], [1.498, 8.148, 5.072], [10.365, 4.466, 8.659], [6.693, 5.275, 14.343], [6.758, 9.815, 5.441], [2.825, 8.132, 7.283], [6.143, 3.227, 9.555], [8.307, 6.558, 7.952], [2.994, 7.885, 5.675], [3.952, 7.981, 9.714], [2.802, 0.39, 9.678], [4.882, 2.58, 12.241], [8.932, 0.849, 6.492], [0.47, 7.039, 13.325], [9.318, 9.075, 5.174], [3.603, 5.219, 6.753], [0.397, 2.699, 6.744], [4.455, 2.186, 7.139], [5.073, 0.924, 6.302], [5.266, 3.535, 10.929], [0.6, 5.649, 11.004], [5.297, 2.321, 8.538], [10.45, 8.149, 7.281], [1.056, 3.74, 7.853], [5.205, 7.72, 12.049], [9.045, 8.014, 8.111], [8.076, 9.159, 7.533], [2.206, 5.72, 23.868], [4.062, 7.258, 18.057], [9.202, 5.72, 23.865], [9.178, 8.574, 18.799], [9.206, 7.123, 20.183], [3.968, 5.998, 19.746], [0.505, 2.141, 18.11], [7.478, 0.754, 19.814], [9.195, 2.91, 23.924], [2.201, 0.469, 23.874], [0.453, 1.761, 23.502], [0.457, 0.507, 21.919], [9.196, 3.3, 18.48], [9.208, 9.598, 22.405], [9.207, 0.471, 23.876], [0.452, 3.234, 22.116], [3.954, 7.009, 23.501], [3.996, 0.342, 15.08], [5.718, 7.15, 19.945], [5.703, 8.159, 23.928], [7.455, 6.012, 19.789], [5.699, 0.469, 23.861], [2.195, 8.64, 18.485], [7.462, 0.502, 21.918], [2.205, 4.347, 22.397], [9.24, 4.598, 20.166], [2.196, 4.596, 20.124], [2.344, 1.946, 19.744], [5.782, 3.335, 18.688], [5.771, 9.892, 20.225], [9.199, 4.345, 22.399], [7.44, 5.756, 21.918], [0.466, 5.955, 19.736], [4.0, 0.751, 19.767], [9.019, 3.279, 16.433], [5.697, 4.349, 22.401], [2.206, 2.911, 23.925], [2.051, 8.975, 16.54], [2.204, 8.162, 23.926], [0.341, 9.912, 18.371], [2.167, 9.91, 20.23], [7.44, 2.163, 18.344], [7.458, 8.48, 22.116], [7.394, 4.667, 18.278], [5.699, 5.717, 23.879], [9.278, 1.868, 19.988], [3.942, 0.5, 21.913], [0.499, 4.668, 18.125], [5.704, 9.591, 22.397], [5.696, 2.91, 23.925], [2.21, 7.116, 19.873], [3.955, 8.476, 22.108], [9.167, 9.876, 20.331], [3.949, 1.76, 23.494], [2.256, 3.428, 18.259], [3.951, 3.224, 22.1], [5.71, 4.625, 20.282], [7.453, 7.009, 23.502], [0.457, 8.48, 22.106], [0.458, 5.757, 21.913], [7.446, 3.23, 22.106], [0.539, 0.838, 19.796], [0.457, 7.013, 23.496], [2.205, 9.597, 22.399], [3.958, 5.753, 21.917], [5.754, 8.665, 18.489], [5.672, 1.916, 20.121], [4.071, 4.6, 18.27], [7.449, 1.763, 23.497], [9.209, 8.159, 23.928], [3.571, 6.847, 15.029], [7.577, 7.39, 18.197], [3.172, 8.999, 15.028], [4.269, 2.059, 17.894], [9.611, 6.122, 15.911], [6.576, 2.057, 15.619], [5.57, 8.632, 16.41], [3.959, 9.794, 18.415], [2.749, 3.442, 16.089], [4.497, 2.056, 15.734], [4.36, 3.186, 13.615], [3.327, 4.755, 14.643], [7.125, 9.873, 14.808], [7.124, 6.606, 15.148], [0.65, 1.912, 12.64], [7.545, 9.9, 18.273], [1.828, 4.813, 13.267], [5.351, 4.863, 15.203], [5.116, 6.727, 16.246], [0.434, 0.511, 16.045]]}, "structure_after_r2SCAN": {"cell_angstrom": [10.5, 10.5, 29.0], "elements": "Si Si O O O Si O Si Si O O Si O O Si O O O O O O Si O O Si Si Si Si O O O Si O O O O Si O Si O O O O O Si O O O Si O O Si O Si O O Si O O O Si O Si O O O O O Si O Si O O O O Hf O Hf O Hf O O Hf O Hf Hf O O Hf O O O Hf O Hf O Hf O O O Hf O Hf O Hf Hf O Hf O O O O O O O O O O O O Hf O O O O Hf Hf O O Hf O O O Hf Hf Hf O Hf O O Hf O O O Sc O Ba O O O O Sc O Sc Ba O Ba O O O Sc Ba", "tags": "011011000100011110110110101111011001110111111100100100111010000011000100212111112222122221121212211111221112212111212121221212121222212221112211111111111111111111", "positions_angstrom": [[5.265, 9.789, 6.128], [7.585, 5.747, 9.179], [2.786, 6.972, 11.735], [4.364, 3.748, 6.532], [8.633, 5.267, 10.296], [1.509, 6.121, 12.293], [2.082, 4.79, 7.183], [4.171, 7.804, 8.141], [0.012, 1.104, 6.855], [3.597, 9.533, 11.742], [4.382, 6.175, 7.86], [0.307, 8.926, 5.863], [2.952, 1.602, 7.338], [9.416, 1.742, 14.196], [8.916, 8.929, 11.153], [6.395, 1.559, 12.277], [6.674, 5.618, 12.583], [5.263, 8.869, 7.505], [10.155, 3.211, 11.038], [8.074, 10.325, 11.054], [6.665, 4.502, 8.653], [3.904, 8.003, 11.292], [1.825, 2.925, 9.086], [0.81, 10.486, 5.966], [8.583, 2.878, 15.01], [8.231, 9.89, 6.1], [0.434, 8.78, 13.493], [6.68, 6.934, 11.664], [3.812, 1.654, 11.706], [1.787, 9.636, 13.669], [0.596, 0.721, 8.353], [6.902, 0.887, 10.858], [10.203, 9.265, 12.063], [3.448, 6.298, 5.492], [4.139, 8.991, 5.202], [7.952, 7.904, 11.976], [3.984, 0.306, 10.83], [7.375, 2.108, 9.901], [2.056, 1.378, 8.671], [9.962, 8.965, 14.758], [9.29, 8.34, 9.694], [0.974, 7.694, 17.874], [6.597, 6.704, 10.054], [5.522, 0.168, 10.308], [10.114, 4.587, 10.294], [8.232, 4.255, 14.138], [1.498, 8.148, 5.072], [10.365, 4.466, 8.659], [7.026, 5.339, 14.171], [6.758, 9.815, 5.441], [2.825, 8.132, 7.283], [6.227, 3.197, 9.496], [8.307, 6.558, 7.952], [2.994, 7.885, 5.675], [4.014, 8.052, 9.693], [2.837, 0.433, 9.701], [5.094, 2.591, 12.161], [8.932, 0.849, 6.492], [0.678, 7.142, 13.28], [9.318, 9.075, 5.174], [3.603, 5.219, 6.753], [0.397, 2.699, 6.744], [4.455, 2.186, 7.139], [5.073, 0.924, 6.302], [5.42, 3.554, 10.87], [0.626, 5.683, 11.002], [5.297, 2.321, 8.538], [10.45, 8.149, 7.281], [1.056, 3.74, 7.853], [5.319, 7.74, 12.016], [9.045, 8.014, 8.111], [8.076, 9.159, 7.533], [2.904, 6.056, 23.531], [4.592, 7.591, 17.788], [9.9, 6.055, 23.528], [9.874, 8.885, 18.469], [9.887, 7.448, 19.859], [4.621, 6.306, 19.429], [1.18, 2.443, 17.812], [8.152, 1.056, 19.481], [9.893, 3.246, 23.587], [2.898, 0.805, 23.537], [1.151, 2.097, 23.165], [1.155, 0.843, 21.582], [9.891, 3.587, 18.186], [9.906, 9.934, 22.068], [9.904, 0.806, 23.539], [1.15, 3.57, 21.779], [4.652, 7.345, 23.163], [4.544, 0.559, 14.756], [6.398, 7.456, 19.537], [6.401, 8.495, 23.59], [8.148, 6.321, 19.442], [6.397, 0.805, 23.524], [2.889, 8.935, 18.196], [8.159, 0.838, 21.581], [2.902, 4.683, 22.06], [9.905, 4.92, 19.842], [2.9, 4.92, 19.793], [3.021, 2.256, 19.447], [6.464, 3.649, 18.343], [6.462, 10.21, 19.885], [9.897, 4.68, 22.062], [8.138, 6.092, 21.581], [1.147, 6.29, 19.421], [4.693, 1.071, 19.439], [9.645, 3.465, 16.114], [6.395, 4.685, 22.064], [2.904, 3.247, 23.588], [2.693, 9.325, 16.255], [2.902, 8.497, 23.589], [1.009, 10.231, 18.067], [2.87, 10.229, 19.896], [8.123, 2.477, 18.043], [8.156, 8.816, 21.778], [8.105, 4.985, 17.908], [6.397, 6.053, 23.542], [9.961, 2.182, 19.677], [4.64, 0.836, 21.576], [1.149, 4.967, 17.832], [6.402, 9.927, 22.06], [6.394, 3.245, 23.588], [2.871, 7.44, 19.632], [4.653, 8.812, 21.771], [9.836, 10.195, 19.989], [4.647, 2.096, 23.157], [2.9, 3.726, 17.979], [4.649, 3.56, 21.763], [6.41, 4.945, 19.926], [8.151, 7.345, 23.165], [1.155, 8.816, 21.768], [1.156, 6.093, 21.576], [8.144, 3.565, 21.769], [1.224, 1.145, 19.485], [1.154, 7.349, 23.159], [2.903, 9.933, 22.062], [4.656, 6.089, 21.58], [6.429, 8.972, 18.132], [6.355, 2.245, 19.785], [4.759, 4.959, 17.895], [8.147, 2.099, 23.159], [9.907, 8.495, 23.591], [3.982, 7.003, 14.785], [8.312, 7.678, 17.834], [3.661, 9.236, 14.68], [4.914, 2.383, 17.612], [9.845, 6.344, 15.798], [7.11, 2.27, 15.434], [6.116, 8.788, 16.106], [4.662, 10.125, 18.076], [3.23, 3.63, 15.873], [5.024, 2.292, 15.488], [4.651, 3.295, 13.495], [3.687, 4.938, 14.442], [7.558, 10.158, 14.558], [7.426, 6.72, 14.886], [1.026, 2.176, 12.551], [8.204, 10.202, 17.913], [2.041, 4.877, 13.166], [5.728, 4.909, 15.077], [5.52, 6.89, 16.018], [0.963, 0.783, 15.793]]}, "run_times": ["melt and quench of 2 cells with the learned potential PET-MAD, 64 runs (162 atoms): 1,989 to 7,762 s each on 4 vCPUs (AMD EPYC, Intel Xeon).", "r²SCAN relaxation, 128 runs (162 atoms): 109 to 644 s each on 16 vCPUs (AMD EPYC, Intel Xeon).", "HSE06 single point, 4 runs (162 atoms): 524 to 730 s each on 16 vCPUs (AMD EPYC)."]}